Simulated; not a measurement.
{"formula": "Sr2BeSi2O7", "space_group": "P-42_1m", "property": "refractive index and optical absorption", "method": {"name": "r²SCAN by independent particles, moved to HSE06's gap, without excitons, local fields, phonons or spin–orbit coupling", "program": "dft", "known_error": "In our tests on 54 crystals with direct gaps over 1.2 eV, it missed the refractive index measured below the gap by 3% on average, while Abbe numbers were about a quarter too high, and absorption near the edge was often only half the measured."}, "notes": ["The onsets share the error of HSE06's gap. In our tests on 19 crystals other than halides to which it gave over 6 eV, HSE06 missed the measured gap, mostly an edge of absorption, by 0.65 eV on average, and was usually too narrow.", "The remaining notes are on the crystal's structure and ground state.", "The gap in r²SCAN is typically 20 to 30% too narrow, by our tests."], "structure": {"cell": {"a": 7.578, "c": 5.228}, "sites": [["Sr", "4e", 0.1645, 0.6645, 0.4899], ["Be", "2a", 0, 0, 0], ["Si", "4e", 0.3545, 0.8545, 0.0353], ["O", "2c", 0, 0.5, 0.8488], ["O", "4e", 0.3603, 0.8603, 0.7293], ["O", "8f", 0.0827, 0.1694, 0.8319]], "relaxed_in": "r²SCAN", "starting_structure": "a guess, made by putting other elements into another crystal's structure, and relaxing or resizing it with learned potentials"}, "values": {"refractive_index_at_long_wavelengths": 1.66, "electronic_permittivity": 2.74, "refractive_index_at_589_nm": 1.67, "refractive_index_at_589_nm_by_polarisation": {"across c": 1.66, "along c": 1.69}, "birefringence_at_long_wavelengths": 0.024, "birefringence_at_589_nm": 0.025, "abbe_number": 74, "onset_of_direct_absorption_at_1_per_μm_eV": 7.43, "onset_above_band_gap_eV": 0.62, "onset_of_direct_absorption_at_10_per_μm_eV": 8.14, "direct_absorption_at_589_nm_per_μm": 0, "efficiency_of_an_ideal_solar_cell_0.5_μm_thick_by_direct_absorption_percent": 0.0}, "ground_state": {"method": "r²SCAN", "program": "dft", "energy_above_hull_meV_per_atom": 2, "magnetic_order": "none"}, "notes_on_the_results": {"notes": ["Every transition is moved up by 1.10 eV, which makes the least direct gap 7.00 eV, as in HSE06. The band gap in HSE06 is 6.80 eV, and without phonons nothing is absorbed between the two.", "The transition across r²SCAN's least direct gap, at Γ, is weak: its Kane energy 2|p|²/m is 0.40 eV, as a mean over polarisations (0.60 across c and 0.00 along c). That is summed over the 2 transitions within about 0.03 eV of the lowest. The first transition at that point whose mean Kane energy is 1 eV or more lies 0.42 eV higher.", "Direct absorption that is under 1 per μm, but can still matter in a thick piece, begins at the least direct gap of 7.00 eV.", "Some polarisation reaches 1 per μm at 7.41 eV, and at 7.66 eV all of them do, a spread of 0.25 eV. By axis, it is first reached at 7.41 eV across c and 7.66 eV along c.", "Up to 14 eV, the mean ε₂, smoothed by 0.1 eV, has a peak of 3.6 at 11.4 eV."]}, "run_times": {"this_property": ["HSE06 single point with band energies (24 atoms, 16 k-points, bands at 1 k-point): 15 s on 16 vCPUs (AMD EPYC).", "r²SCAN single point with independent-particle optics (24 atoms, 54 k-points, 164 bands, k·p interpolation between the k-points): 49 s on 4 vCPUs (AMD EPYC).", "r²SCAN single point with independent-particle optics (24 atoms, 54 k-points, 1 k-point for the optics, 67 empty bands): 18 s on 4 vCPUs (AMD EPYC).", "Together these used 8.5 vCPU-minutes."]}}